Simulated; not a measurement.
{"formula": "Mn3PdN", "space_group": "Pm-3m", "property": "Bader charges", "method": {"name": "r²SCAN, with Bader's analysis of the density", "program": "our DFT code", "known_error": "In our tests on over 100 crystals, our DFT code's and VASP's mean charges of an element differed by 0.01 e in the median, and by about 0.3 e at most, in perchlorates, where our DFT code's match a calculation with all the electrons."}, "notes": ["A Bader charge is not an oxidation state: in a salt it's usually smaller, and in an alloy it also counts how the atoms share the space.", "Our own script averages the atoms' charges, and gives any maximum of the density on a bond between two like atoms of a non-metal or metalloid to those atoms.", "Electrons between the atoms, as in an electride, count as an atom's unless the density has a maximum there.", "The remaining notes are on the crystal's structure and ground state.", "r²SCAN can give a metal moments that are too large, or that the real one lacks, and can choose the wrong order.", "r²SCAN's large moments on Mn made several metals' volumes over 5% too large in our tests."], "caution": "The crystal's structure or ground state is in some doubt; see the notes after the results.", "structure": {"cell": {"a": 3.979}, "sites": [["Mn", "3c", 0, 0.5, 0.5], ["Pd", "1a", 0, 0, 0], ["N", "1b", 0.5, 0.5, 0.5]], "relaxed_in": "r²SCAN", "starting_structure": "a measured one from the Crystallography Open Database"}, "values": {"mean_charges_e": {"Mn": 0.92, "Pd": -1.11, "N": -1.65}, "mean_basin_volumes_Å3": {"Mn": 10.9, "Pd": 20.6, "N": 9.7}}, "ground_state": {"method": "r²SCAN", "program": "our DFT code", "energy_above_hull_meV_per_atom": 0, "magnetic_order": "antiferromagnetic"}, "notes_on_the_results": {"notes": ["The remaining notes are on the crystal's structure and ground state.", "In its magnetic order, a distortion strains the crystal by up to 1.2% and shifts atoms by up to 0.05 Å, which is averaged out in the structure that is given."]}, "run_times": {"this_property": ["Our DFT code, r²SCAN single point with Bader charges (10 atoms, 720 k-points, spin-polarised): 35 s on 4 vCPUs (AMD EPYC)."]}}